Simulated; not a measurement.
{"formula": "Zr2N2Se", "space_group": "P6_3/mmc", "property": "point defect", "of": {"defect": "N vacancy"}, "method": {"name": "r²SCAN supercell at one k-point, searched from several starting structures in PBEsol, corrected for its size, and set against HSE06's band edges", "program": "VASP 6.6.1, with our DFT code for the band edges and the permittivity, and pydefect 0.10.1 for the correction", "known_error": "Seven anion vacancies' levels were 0.6 eV from measured ones on average; formation energies were 0.5 eV off for Schottky and Frenkel pairs, nearly all in halides, and a like calculation of neutral oxygen vacancies was 0.8 eV off."}, "notes": ["Charges from +3 to +1 were calculated, in a supercell of 70 atoms whose images lie 9.7 Å apart. There, at one mean-value k-point, away from Γ, VASP relaxed five defect structures with PBEsol, and then, with r²SCAN, the best at each charge that the defect held. A relaxation stops, often at its first step in the second functional, once it is predicted to gain under 4 meV more in the first or 8 meV in the second, and that gain is counted. One that runs out of steps may have up to 50 meV left. The size correction (after Kumagai and Oba) uses a static permittivity of 21 to 28 by axis."], "caution": "Some of these results are doubtful; see the notes after them.", "structure": {"cell": {"a": 3.653, "c": 13.259}, "sites": [["Zr", "4f", "1/3", "2/3", 0.0982], ["N", "4f", "1/3", "2/3", 0.5658], ["Se", "2b", 0, 0, 0.25]], "relaxed_in": "r²SCAN", "starting_structure": "a calculated one from the Materials Project"}, "values": {"host_band_gap_eV": 1.16, "stable_charges": [3, 2, 1, 0], "further_charges_may_be_stable": true, "transition_levels": [{"charges": "+3/+2", "above_valence_band_eV": 0.17, "below_conduction_band_eV": 0.99}, {"charges": "+2/+1", "above_valence_band_eV": 0.46, "below_conduction_band_eV": 0.69}, {"charges": "+1/0", "above_valence_band_eV": 1.14, "below_conduction_band_eV": 0.01, "kind": "shallow donor"}], "formation_energy_with_fermi_level_at_valence_band_top_eV": {"+3": -1.25, "+2": -1.08, "+1": -0.62, "0": 0.53}, "formation_energy_with_fermi_level_in_mid_gap_eV": -0.04, "growth_for_these_energies": {"favours_the_defect": "most", "chemical_potentials_from_elements_at_0_K_eV": {"N": -2.41}, "in_equilibrium_with": ["solid ZrN from our own calculations", "solid Zr₂Se₃ (structure by analogy)"]}, "opposite_growth": {"chemical_potentials_from_elements_at_0_K_eV": {"N": -1.03}, "in_equilibrium_with": ["N₂ gas at 1000 K and 1 bar"], "adds_to_formation_energy_eV": 1.38}, "unpaired_electrons": {"+3": 0, "+2": 1, "+1": 0}, "capture_of_a_carrier": {"charge_before": 2, "captures": "electron", "zero_phonon_line_eV": 0.69, "relaxation_energy_eV": 0.34, "mean_phonon_energy_meV": 40, "huang_rhys_factor": 8.6, "classical_barrier_to_nonradiative_capture_eV": 0.09, "emission_peak_if_radiative_eV": 0.35, "emission_width_at_300_K_eV": 0.34}}, "ground_state": {"method": "r²SCAN", "program": "our DFT code", "energy_above_hull_meV_per_atom": 0, "magnetic_order": "none"}, "notes_on_the_results": {"notes": ["Aligned by the mean electrostatic potential, HSE06's valence-band top lies 0.34 eV below r²SCAN's, and its conduction-band bottom 0.15 eV above r²SCAN's, whose gap is 0.67 eV with the supercell's settings. Unless it is said below, a deep level stays put while those edges move, so its depth changes by that edge's shift.", "The level (+1/0) is shallow: no supercell had that charge, and a hydrogen-like model with a calculated band mass of 0.42 free-electron masses binds it by roughly 0.011 eV.", "At a charge of +3, its 4 nearest Zr (at first 2.16 Å away) move about 0.25 Å outwards. At a charge of +2, with one unpaired electron and 71% of the atoms' spin on four Zr, its 4 nearest Zr (at first 2.16 Å away) move about 0.15 Å outwards. At a charge of +1, its 4 nearest Zr (at first 2.16 Å away) move about 0.05 Å outwards.", "At a charge of +2 the defect can capture an electron from the conduction-band bottom, which frees 0.69 eV. The atoms then move, by 1.9 amu^½ Å in mass-weighted distance, and give 0.34 eV to phonons, so the emission peaks at 0.35 eV. Of that relaxation, 0.11 eV is the correction for the cell's size, mostly for the ions' polarisation beyond it. The motion and its forces are only those within the cell. By the forces that set off that motion, the phonons' mean energy is 40 meV, and so the Huang–Rhys factor is 8.6. That makes the band 0.28 eV wide at half its height in the cold, and 0.34 eV at 300 K. The two states' parabolas cross 0.09 eV up, which is the classical barrier to capture without light. Any error in HSE06's gap passes into these energies. Stiff modes rule the phonons' mean energy, so the Huang–Rhys factor is a lower bound. In our tests in GaN, this method's emission peaks were 0.15 to 0.9 eV too low.", "No run was made at a charge of 0, so a deeper state there isn't ruled out. No run was made at a negative charge, since the search stops where PBEsol shows no level of the defect's own for more electrons, so such a state isn't ruled out. That near the valence-band top, and at so high a charge, (+3/+2) may not lie in the gap at all, given the error of the correction for the cell's size. No search was made for a distortion that traps its electron on the host's atoms, and one so light is taken to stay free.", "N₂ is taken as no richer than at 1000 K and 1 bar, and all else is at 0 K. With the Fermi level less than 0.62 eV above the valence-band top its energy is below zero, so it would form until it had pushed the Fermi level back.", "The level (+3/+2) lies inside r²SCAN's own valence band, and would leave the gap if it moved with that edge to HSE06's.", "The remaining notes are on the crystal's structure and ground state.", "Learned potentials relaxed some other structures of this formula and put them higher, and DFT didn't calculate them, so one may still be lower.", "At its size, the gap in r²SCAN is typically 20 to 40% too narrow, by our tests, and can be under half the real one."]}, "run_times": {"this_property": ["Our DFT code, r²SCAN single point (10 atoms, 98 k-points): 6 s on 4 vCPUs (Intel Xeon Platinum 8488C).", "Our DFT code, HSE06 single point with band energies (10 atoms, 128 k-points, bands at 1 k-point): 42 s on 16 vCPUs (Intel Xeon).", "Our DFT code, r²SCAN single point with band energies (10 atoms, 192 k-points, bands at 4 k-points): 6 s on 4 vCPUs (Intel Xeon).", "Our DFT code, r²SCAN DFPT Γ-point phonons, permittivity and Born charges with their ground state (10 atoms, 128 k-points, further k-points of its own for the field's response): 19 s on 16 vCPUs (AMD EPYC).", "pydefect, finite-size charge corrections, 10 runs: 2 to 4 s each on 4 vCPUs, summing to 30 s.", "Its runs, timed or not, include those on the perfect crystal, and any on an element, but not those behind its hull of competing phases."]}}